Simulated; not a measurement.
{"material": "amorphous SiO₂/largely crystalline HfO₂ with an oxide layer of Li, at 3.6×10¹⁴ cations/cm²", "family": "thinner and thicker dipole layers between amorphous silica and largely crystalline hafnia", "design": {"dopant": "Li", "codopant": null, "share": 50, "cations": 4}, "added_cations_1e14_per_cm2": {"Li": 3.63}, "method": "Learned potentials made this structure. NEP89 quenched the two films, and PET-MAD relaxed them, and then, with every mass set to 25 u, melted the middle of the stack at 5000 K, held it at 3200 K for 4.5 ps, cooled it to 1400 K in 9 ps and then to 100 K, and relaxed it. r²SCAN at 500 eV (PAW, Γ point, dipole correction) then relaxed it for up to 12 steps, towards 0.12 eV/Å. Atoms tagged 0 stayed where the potentials put them, and those tagged 2 moved as one body. The undoped stacks' and crystalline oxides' values were calculated beforehand in the DFT code, with the same PAW files. A threshold shift is the vacuum step of a blank, which is the same stack with a layer of HfO₂, less this stack's. The blank's layer has as many cations as this one. What HSE06 adds to the blank is taken from a blank with eight. No cell was tested for whether bonds still join the silica to the hafnia.", "check_against_measurements": "At this dose the method failed its check. With La, Al and Y, mean shifts from the blank were 0.165 V off, where predicting no shift gives 0.166, though the three came out in the measured order. From the stack with no layer, which wasn't the check's zero, they were 0.05 V off. The measured values were interpolated or scaled from other doses, and the other elements and quantities are unchecked at this one. No measured shift was compared for Li.", "limits": "There is no silicon channel, gate metal or fixed charge, and the layer was put at the interface by hand. The potentials have no explicit long-range electrostatics. PET-MAD's energies favour large dipoles more than r²SCAN's do, so it probably exaggerates differences between layers. The slab's free faces can set its gap. The melt's height is fixed by an assumed volume for each oxide, which the added thickness mostly repeats.", "note": "This is one small glass. Its step scatters from glass to glass by 0.6 to 1.2 V, depending on the layer, so only the mean of many is a prediction. A state's shares are as the DFT code divides it among the atoms, and another division would give other shares.", "zero_of_the_shifts": "The blank only adds HfO₂ to HfO₂, which should shift nothing, yet its vacuum step lies 0.21 ± 0.05 V from that of the stack with no layer, for an unknown cause. So the zero of these shifts is unsure by about that much, and those from the blank were mostly more negative than the measured ones.", "threshold_shift_of_all_cells_V": {"mean": -0.721, "standard_error": 0.085, "cells": 127, "mean_from_the_stack_with_no_layer": -0.509}, "r2SCAN": {"vacuum_step_hafnia_less_silica_eV": 0.291, "slab_gap_eV": 3.946, "highest_filled_state_shares": {"O": 0.95, "Si": 0.0, "Hf": 0.04, "Li": 0.0}, "lowest_empty_state_shares": {"O": 0.68, "Si": 0.3, "Hf": 0.01, "Li": 0.02}, "threshold_shift_V": -1.539, "largest_force_left_eV_per_angstrom": 0.075, "dopants": {"Li": {"effective_coordination_number": 2.87, "oxygen_bond_angstrom": 1.922, "share_of_its_oxygens_on_Si": 0.73, "share_of_its_oxygens_on_Hf": 0.45}}, "Si_O_Si_bridges": 44, "oxygens_on_one_Si": 9, "O_O_bonds": 0}, "structure_from_the_learned_potentials": {"cell_angstrom": [10.5, 10.5, 27.0], "elements": "O O O O O O O O O O Si O O Si O Si O Si Si Si O O Si O Si Si O O O O O O O O O Si Si Si Si O O O O Si Si Si Si O O O O O O Si O Si Si Si O Si Si O O O Si O O O O O O O Hf O O Hf O O O Hf Hf O Hf O Hf Hf Hf Hf O Hf O O Hf O O O Hf Hf Hf O O O O O O O O O O O O Hf Hf O Hf Hf O O O Hf O O Hf O O O O O Hf O O O O O O Hf O O Hf O O O O Hf O O Li Li Li Li", "tags": "000000101001100110010111001110000001011111110011010100101011101010111111111211222211112211212122112222211112221211221211111121212122122122112222111111", "positions_angstrom": [[5.554, 1.892, 6.245], [6.562, 4.452, 5.737], [10.26, 9.547, 7.682], [0.335, 1.472, 8.801], [4.855, 10.169, 7.609], [3.696, 0.195, 5.269], [8.938, 10.201, 9.825], [0.95, 10.071, 5.355], [2.734, 9.796, 15.7], [6.982, 8.707, 7.71], [5.445, 3.518, 6.539], [3.897, 7.807, 13.702], [3.905, 0.979, 12.074], [2.313, 3.588, 6.173], [0.058, 5.784, 7.948], [3.411, 7.074, 9.538], [4.39, 5.636, 12.188], [0.138, 5.9, 6.333], [1.889, 1.726, 8.405], [4.448, 7.259, 12.343], [4.656, 7.613, 8.514], [1.844, 7.231, 9.149], [0.549, 5.87, 14.498], [8.164, 4.28, 9.886], [2.177, 0.62, 5.729], [10.296, 10.442, 9.011], [3.542, 4.214, 16.577], [1.93, 2.781, 11.95], [8.322, 8.867, 11.743], [8.821, 9.131, 5.652], [3.919, 3.954, 6.081], [5.776, 3.847, 8.129], [0.394, 7.495, 5.984], [2.238, 0.575, 7.337], [6.264, 9.827, 5.469], [7.062, 8.143, 11.084], [7.304, 8.705, 6.097], [3.211, 2.138, 11.2], [0.331, 6.608, 9.356], [0.945, 4.89, 13.263], [0.799, 9.88, 10.148], [5.93, 5.254, 10.112], [3.599, 7.833, 10.997], [4.539, 4.844, 10.787], [7.601, 5.665, 6.179], [6.919, 4.729, 8.933], [9.857, 9.152, 11.008], [5.996, 7.718, 12.19], [7.612, 5.646, 7.801], [3.473, 5.466, 9.726], [9.173, 5.46, 5.732], [0.223, 9.043, 12.34], [2.057, 3.175, 7.72], [10.387, 9.056, 6.14], [9.951, 2.681, 12.77], [5.102, 0.3, 6.125], [8.647, 5.516, 10.874], [5.566, 8.991, 8.475], [10.263, 5.61, 10.55], [8.693, 2.205, 13.677], [8.06, 5.236, 14.061], [7.103, 7.134, 5.642], [6.88, 5.866, 14.906], [1.957, 2.213, 5.306], [0.938, 3.253, 13.142], [1.336, 4.87, 5.823], [6.205, 9.081, 9.983], [8.249, 5.351, 12.436], [4.372, 3.273, 11.023], [9.942, 7.894, 9.765], [2.83, 1.629, 9.709], [7.771, 6.838, 10.357], [4.969, 2.769, 16.357], [1.352, 9.614, 17.959], [8.462, 6.437, 17.817], [1.35, 7.123, 20.199], [5.278, 10.176, 14.364], [8.026, 3.606, 14.352], [8.35, 5.758, 21.675], [10.1, 4.458, 21.304], [4.852, 1.874, 20.202], [4.852, 5.755, 21.671], [10.284, 5.46, 17.663], [9.864, 3.692, 16.819], [1.602, 3.175, 16.568], [4.564, 8.657, 15.442], [6.598, 9.707, 21.301], [6.603, 4.462, 21.302], [9.429, 5.804, 14.733], [6.551, 10.449, 17.677], [6.598, 8.234, 19.909], [1.481, 4.413, 18.192], [1.349, 1.872, 20.203], [0.881, 7.429, 14.51], [1.349, 8.563, 21.724], [8.348, 0.505, 21.678], [5.558, 1.186, 13.267], [9.987, 0.029, 17.602], [10.098, 9.709, 21.302], [3.101, 2.984, 19.918], [10.1, 2.984, 19.916], [8.347, 8.564, 21.721], [4.853, 3.314, 21.728], [3.196, 7.304, 16.255], [1.195, 6.992, 17.949], [4.913, 6.459, 18.052], [6.568, 4.033, 16.85], [4.846, 0.505, 21.674], [10.1, 8.234, 19.912], [3.1, 8.235, 19.912], [4.996, 2.639, 14.37], [8.349, 7.122, 20.197], [3.03, 5.833, 17.596], [6.57, 1.348, 16.238], [4.849, 7.123, 20.197], [3.101, 4.458, 21.304], [8.475, 1.601, 18.056], [1.351, 5.754, 21.672], [10.311, 9.549, 15.886], [6.654, 6.253, 16.954], [7.512, 1.483, 12.874], [1.176, 1.654, 17.902], [1.412, 8.389, 16.265], [3.122, 1.771, 16.229], [8.351, 3.315, 21.728], [8.286, 9.538, 17.829], [10.097, 5.706, 19.716], [9.091, 1.529, 15.096], [8.35, 1.872, 20.204], [4.816, 1.649, 18.126], [1.349, 3.312, 21.731], [3.092, 0.456, 19.717], [6.293, 8.071, 16.25], [3.1, 5.707, 19.718], [10.096, 0.456, 19.719], [3.023, 0.312, 17.608], [4.849, 8.563, 21.725], [6.597, 0.457, 19.718], [8.139, 2.74, 16.451], [4.694, 9.655, 17.428], [1.347, 0.504, 21.676], [6.602, 5.706, 19.714], [6.603, 2.985, 19.914], [3.098, 9.71, 21.302], [1.372, 2.638, 14.565], [1.156, 5.286, 15.902], [1.914, 9.223, 11.533], [10.092, 8.879, 14.028], [2.527, 0.978, 14.627], [8.472, 8.54, 8.842]]}, "structure_after_r2SCAN": {"cell_angstrom": [10.5, 10.5, 27.0], "elements": "O O O O O O O O O O Si O O Si O Si O Si Si Si O O Si O Si Si O O O O O O O O O Si Si Si Si O O O O Si Si Si Si O O O O O O Si O Si Si Si O Si Si O O O Si O O O O O O O Hf O O Hf O O O Hf Hf O Hf O Hf Hf Hf Hf O Hf O O Hf O O O Hf Hf Hf O O O O O O O O O O O O Hf Hf O Hf Hf O O O Hf O O Hf O O O O O Hf O O O O O O Hf O O Hf O O O O Hf O O Li Li Li Li", "tags": "000000101001100110010111001110000001011111110011010100101011101010111111111211222211112211212122112222211112221211221211111121212122122122112222111111", "positions_angstrom": [[5.554, 1.892, 6.245], [6.562, 4.452, 5.737], [10.26, 9.547, 7.682], [0.335, 1.472, 8.801], [4.855, 10.169, 7.609], [3.696, 0.195, 5.269], [8.946, 10.171, 9.83], [0.95, 10.071, 5.355], [2.891, 9.464, 15.57], [6.982, 8.707, 7.71], [5.445, 3.518, 6.539], [3.904, 7.66, 13.649], [4.004, 0.791, 11.928], [2.313, 3.588, 6.173], [0.058, 5.784, 7.948], [3.43, 7.016, 9.508], [4.338, 5.512, 12.142], [0.138, 5.9, 6.333], [1.889, 1.726, 8.405], [4.451, 7.13, 12.293], [4.656, 7.613, 8.514], [1.868, 7.195, 9.12], [0.598, 5.559, 14.399], [8.18, 4.238, 9.842], [2.177, 0.62, 5.729], [10.296, 10.442, 9.011], [3.653, 3.858, 16.442], [1.988, 2.566, 11.849], [8.338, 8.782, 11.712], [8.821, 9.131, 5.652], [3.919, 3.954, 6.081], [5.776, 3.847, 8.129], [0.394, 7.495, 5.984], [2.238, 0.575, 7.337], [6.264, 9.827, 5.469], [7.077, 8.06, 11.054], [7.304, 8.705, 6.097], [3.302, 1.992, 11.124], [0.357, 6.587, 9.35], [0.937, 4.606, 13.132], [0.806, 9.864, 10.13], [5.941, 5.223, 10.13], [3.608, 7.742, 10.972], [4.533, 4.752, 10.734], [7.601, 5.665, 6.179], [6.919, 4.729, 8.933], [9.874, 9.105, 10.988], [6.007, 7.561, 12.119], [7.612, 5.646, 7.801], [3.504, 5.401, 9.646], [9.173, 5.46, 5.732], [0.255, 8.976, 12.308], [2.057, 3.175, 7.72], [10.387, 9.056, 6.14], [9.974, 2.439, 12.548], [5.102, 0.3, 6.125], [8.687, 5.463, 10.829], [5.566, 8.991, 8.475], [10.302, 5.576, 10.525], [8.684, 1.992, 13.426], [8.113, 5.013, 13.987], [7.103, 7.134, 5.642], [6.928, 5.671, 14.819], [1.957, 2.213, 5.306], [0.946, 2.974, 13.012], [1.336, 4.87, 5.823], [6.219, 9.047, 9.983], [8.311, 5.29, 12.386], [4.405, 3.176, 10.938], [9.969, 7.87, 9.745], [2.9, 1.539, 9.627], [7.807, 6.782, 10.292], [5.079, 2.412, 16.257], [1.509, 9.232, 17.83], [8.567, 6.072, 17.72], [1.469, 6.723, 20.047], [5.485, 9.825, 14.254], [8.057, 3.379, 14.147], [8.469, 5.358, 21.523], [10.219, 4.058, 21.152], [4.972, 1.474, 20.05], [4.972, 5.355, 21.519], [10.38, 5.082, 17.507], [9.965, 3.314, 16.654], [1.715, 2.827, 16.411], [4.708, 8.374, 15.398], [6.717, 9.307, 21.149], [6.722, 4.061, 21.15], [9.49, 5.478, 14.728], [6.752, 9.888, 17.521], [6.718, 7.834, 19.757], [1.58, 4.054, 18.03], [1.468, 1.472, 20.052], [0.919, 7.116, 14.385], [1.468, 8.163, 21.572], [8.467, 0.105, 21.527], [5.652, 0.847, 13.132], [10.156, -0.335, 17.5], [10.217, 9.309, 21.15], [3.22, 2.584, 19.766], [10.219, 2.584, 19.764], [8.466, 8.164, 21.569], [4.973, 2.914, 21.577], [3.334, 6.964, 16.118], [1.292, 6.62, 17.773], [5.023, 6.1, 17.903], [6.706, 3.684, 16.68], [4.966, 0.105, 21.522], [10.219, 7.834, 19.76], [3.219, 7.835, 19.76], [5.2, 2.288, 14.268], [8.469, 6.722, 20.045], [3.131, 5.473, 17.446], [6.674, 0.94, 16.237], [4.968, 6.723, 20.046], [3.22, 4.058, 21.152], [8.673, 1.212, 17.875], [1.47, 5.354, 21.52], [10.518, 9.32, 15.722], [6.772, 5.916, 16.881], [7.519, 1.306, 12.57], [1.322, 1.297, 17.761], [1.559, 8.057, 16.128], [3.214, 1.43, 16.006], [8.47, 2.915, 21.577], [8.528, 9.091, 17.75], [10.216, 5.306, 19.565], [9.047, 1.228, 14.798], [8.469, 1.472, 20.052], [4.801, 1.354, 17.99], [1.468, 2.912, 21.58], [3.212, 0.056, 19.566], [6.491, 7.876, 16.332], [3.219, 5.307, 19.566], [10.215, 0.056, 19.567], [3.142, 0.007, 17.462], [4.969, 8.163, 21.573], [6.716, 0.057, 19.566], [8.239, 2.342, 16.284], [4.778, 9.314, 17.344], [1.466, 0.104, 21.524], [6.721, 5.306, 19.562], [6.722, 2.585, 19.763], [3.218, 9.31, 21.15], [1.356, 2.308, 14.417], [1.274, 4.934, 15.744], [1.937, 9.154, 11.486], [10.147, 8.639, 13.978], [2.411, 0.58, 14.536], [8.473, 8.511, 8.856]]}, "run_times": ["melt and quench of 2 cells with the learned potential PET-MAD, 64 runs (150 atoms): 2,123 to 4,184 s each on 4 vCPUs (AMD EPYC, Intel Xeon).", "r²SCAN relaxation, 127 runs (150 atoms): 63 to 584 s each on 16 vCPUs (AMD EPYC, Intel Xeon).", "HSE06 single point, 4 runs (150 atoms): 293 to 664 s each on 16 vCPUs (AMD EPYC)."]}